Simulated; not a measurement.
{"formula": "K3AgCo2Cl8", "space_group": "P-3m1", "property": "relaxed structure and formation energy", "method": {"name": "r²SCAN+U+rVV10 (U = 2.3 eV on Co)", "program": "dft", "known_error": "On oxides and halides with a U in our tests, it missed measured formation enthalpies by 0.03 eV per atom and volumes by 2% on average. Its competing phases and elements may have used any of our builds. Put on one zero, their energies agreed within 0.13 meV per atom in nine of ten, but about one magnetic run in fifty ended in another state."}, "notes": ["A learned potential took the relaxation's first steps, and DFT finished it. No distortion of lower symmetry was looked for, except any that an order of spins or orbitals brings, so the crystal may be unstable against one.", "The hull is built from a list of measured and predicted phases of these elements, in the same method. Most of those were relaxed by a learned potential and then loosely by DFT, which in a few left the potential's cell as it was.", "The energies of the metals with a U, and of O₂, F₂ and Cl₂, each have a shift that is fitted to measured formation enthalpies.", "A label such as K1 counts that element's sites, in the structure's order.", "The formation energy is relative to bcc K, fcc Ag, Co's fitted energy and Cl₂'s fitted energy.", "Our list of phases has no other structure of this formula, so none was compared.", "Its gap is called direct or indirect in the zone of the magnetic cell, which is twice as large as the crystal's primitive cell and folds its bands.", "In our tests on five chlorides and bromides, the gap in r²SCAN with a U was up to 1.5 eV too narrow.", "r²SCAN+U+rVV10 can choose the wrong magnetic order, or give one to a crystal that really has none."], "caution": "Some of these results are doubtful; see the notes after them.", "values": {"formation_energy_eV_per_atom": -1.46, "energy_above_hull_meV_per_atom": 59, "band_gap_eV": 2.8, "gap_is_direct": false, "least_direct_gap_eV": 2.82, "density_g_per_cm3": 2.72, "volume_Å3_per_atom": 27.32, "magnetic_order": "antiferromagnetic", "kind_of_order_is_decided_in_this_method": true, "net_moment_μB_per_formula_unit": 0.0, "dimensions_of_bonding": 3, "is_polar": false, "nearest_neighbours_Å": {"Co–Cl": 2.21, "Ag–Cl": 2.67, "K–Cl": 2.95}, "neighbours": {"K1": "6 Cl at 3.37 Å", "K2": "10 Cl (1 at 2.95, 3 at 3.36 and 6 at 3.62 Å)", "Ag": "6 Cl at 2.67 Å [AgCl₆ octahedron, angles 83 to 97°]", "Co": "4 Cl (1 at 2.21 and 3 at 2.27 Å) [CoCl₄ tetrahedron, angles 103 to 116°]", "Cl1": "1 Co at 2.21 Å and 1 K at 2.95 Å", "Cl2": "1 Co at 2.27 Å, 1 Ag at 2.67 Å (Co–Cl–Ag 165°) and 4 K (1 at 3.36, 1 at 3.37 and 2 at 3.62 Å)"}, "shortest_distances_of_other_pairs_Å": {"K–Co": 3.65}, "lowest_mixture_of_other_formulas": [{"formula": "KCoCl3", "space_group": "Pnma", "share_of_atoms": 0.714, "formation_energy_eV_per_atom": -1.556, "structure_is_by_analogy": true}, {"formula": "AgCl", "space_group": "Fm-3m", "share_of_atoms": 0.143, "formation_energy_eV_per_atom": -0.617, "structure_is_from": "the Materials Project"}, {"formula": "KCl", "space_group": "Fm-3m", "share_of_atoms": 0.143, "formation_energy_eV_per_atom": -2.232, "structure_is_from": "the Materials Project"}], "energy_above_that_mixture_meV_per_atom": 59}, "structure": {"cell": {"a": 7.08, "c": 8.81}, "sites": [["K", "1a", 0, 0, 0], ["K", "2d", "1/3", "2/3", 0.393], ["Ag", "1b", 0, 0, 0.5], ["Co", "2d", "1/3", "2/3", 0.8071], ["Cl", "2d", "1/3", "2/3", 0.0584], ["Cl", "6i", 0.1661, 0.8339, 0.6953]], "relaxed_in": "r²SCAN+U+rVV10 (U = 2.3 eV on Co)", "before_relaxation": {"source": "a calculated one from the Alexandria database", "space_group": "P-3m1", "cell": {"a": 7.252, "c": 8.945}, "sites": [["K", "1a", 0, 0, 0], ["K", "2d", "1/3", "2/3", 0.3777], ["Ag", "1b", 0, 0, 0.5], ["Co", "2d", "1/3", "2/3", 0.7948], ["Cl", "2d", "1/3", "2/3", 0.0407], ["Cl", "6i", 0.168, 0.832, 0.6925]]}}, "notes_on_the_results": {"notes": ["Through its 6 Cl, Ag shares corners with 6 Co. Through its 4 Cl, Co shares corners with 3 Ag. That count leaves out K.", "Occupations of the d shells' natural orbitals, out of 1 for each spin, with U = 2.3 eV on Co: Co, majority 1.00 × 2, 0.99 × 3 and minority 0.99 × 2, 0.12, 0.11 × 2.", "The electrons with a U may settle in several states, and this is the lowest that a search found in this cell."]}, "run_times": {"relaxation_and_ground_state": ["The learned potential PET-OMat, first guess at the structure, which DFT may not use (14 atoms): 9 s on 4 vCPUs (AMD EPYC).", "r²SCAN+U+rVV10 single point, 10 runs: from 9 s (14 atoms, 18 k-points, light settings) to 30 s (14 atoms, 36 k-points, spin-polarised) on 4 vCPUs (Intel Xeon), summing to 3.2 min.", "r²SCAN+U+rVV10 single point, 9 runs (spin-polarised): from 6 s (28 atoms, 8 k-points, light settings) to 52 s (28 atoms, 72 k-points) on 16 vCPUs, summing to 3.0 min.", "r²SCAN+U+rVV10 search for the lowest filling of the orbitals, 2 runs (spin-polarised, light settings): 64 s (28 atoms, 4 k-points) and 81 s (14 atoms, 9 k-points) on 4 vCPUs (Intel Xeon).", "r²SCAN+U+rVV10 relaxation (14 atoms, 36 k-points, spin-polarised, 6 steps): 17 s on 16 vCPUs (Intel Xeon).", "r²SCAN+U+rVV10 single point with band energies, 2 runs (28 atoms, 72 k-points, spin-polarised): 41 s (bands at 12 k-points) and 2.2 min (bands at 59 k-points) on 16 vCPUs (Intel Xeon).", "Together these used 2.0 vCPU-hours."]}}